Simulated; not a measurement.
{"formula": "EuPd2(SO4)4", "space_group": "C2/m", "property": "magnetic ground state among collinear orders", "method": {"name": "r²SCAN", "program": "dft", "known_error": "On compounds whose moments are Eu's in our tests, it told rightly whether a magnet has a net moment or is an antiferromagnet in 40 of 65, gave a net moment to 25 of the 51 antiferromagnets, and gave moments to all 6 that have no magnetic order. Its competing phases and elements may have used any of our builds. Put on one zero, their energies agreed within 0.13 meV per atom in nine of ten, but about one magnetic run in fifty ended in another state."}, "notes": ["The moments are spins alone, and a site's is that within a sphere whose radius is about 0.4 of its atom's shortest bond.", "A label such as Pd1 counts that element's sites, in the structure's order.", "The polarisation is averaged over about 0.1 eV.", "r²SCAN can make the volume of a compound of divalent Eu 5% too small. It also binds trivalent Eu too weakly, by about 0.6 eV for each Eu atom beyond its usual error, in our test against measurement.", "r²SCAN can choose the wrong magnetic order in a metal."], "caution": "Some of these results are doubtful; see the notes after them.", "values": {"magnetic_order": "ferrimagnetic", "kind_of_order_is_decided_in_this_method": true, "net_moment_μB_per_formula_unit": 5.0, "magnetisation_T": 0.18, "site_moments_μB": {"Eu": 6.13, "Pd1": -0.21, "Pd2": -0.26, "O1": -0.06, "O3": -0.06}, "spin_polarisation_at_fermi_level_percent": 100, "whole_band_gap_of_the_insulating_spin_eV": 2.44, "list_of_orders": [{"order": "parallel spins on Eu with Pd2 opposed", "energy_meV_per_magnetic_atom": -8.8}, {"order": "spins opposed in none of the Eu–Eu pairs at 6.35 Å and all at 8.66 Å", "energy_meV_per_magnetic_atom": -3.5}, {"order": "spins opposed in all of the Eu–Eu pairs at 6.35 Å and none at 8.66 Å", "energy_meV_per_magnetic_atom": -1.5}, {"order": "spins opposed in all of the Eu–Eu pairs at 6.35 Å and all at 8.66 Å", "energy_meV_per_magnetic_atom": -0.9}, {"order": "parallel spins", "energy_meV_per_magnetic_atom": 0}]}, "structure": {"cell": {"a": 8.987, "b": 8.98, "c": 8.665, "beta": 111.18}, "sites": [["Eu", "2a", 0, 0, 0], ["Pd", "2c", 0, 0, 0.5], ["Pd", "2d", 0, 0.5, 0.5], ["S", "8j", 0.162, 0.249, 0.7385], ["O", "8j", 0.0164, 0.3473, 0.6699], ["O", "8j", 0.1396, 0.1576, 0.8666], ["O", "8j", 0.1674, 0.1535, 0.5971], ["O", "8j", 0.1934, 0.162, 0.2058]], "relaxed_in": "r²SCAN", "starting_structure": "a guess, made by putting other elements into another crystal's structure, and relaxing or resizing it with learned potentials"}, "ground_state": {"method": "r²SCAN", "program": "dft", "energy_above_hull_meV_per_atom": 6}, "notes_on_the_results": {"notes": ["By their coarse meshes of k-points, the list's energies can be several meV off.", "Its Eu has a moment of about 6 μB, which marks it as trivalent, or nearly so. The real trivalent ion has no moment in its ground state, since its orbital moment, which is left out here, cancels its spin. r²SCAN also puts its one empty majority-spin 4f level at or just above the Fermi level, which closes any real gap or makes it far too narrow.", "This is the lowest state found from 16 collinear starts. The list's distances and energies, per Eu, are from rougher runs with fewer k-points, on the structure relaxed from parallel spins. With the full k-points, and relaxed only where that promised a gain, the best other state whose large spins aren't parallel lies 4.3 meV per Eu higher. The list leaves out further states, from +16.3 up.", "It is a half-metal, with its gap in the minority spin. r²SCAN puts europium's filled 4f states too high, which often closes a gap, and then makes its magnetic order and spin polarisation unreliable. In that functional the crystal's electrons nearly fill whole bands, so the real one may well be a semiconductor."]}}